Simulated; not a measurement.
{"formula": "HfRuZn4", "space_group": "F-43m", "property": "refractive index and optical absorption", "method": {"name": "r²SCAN by independent particles, moved to HSE06's gap, without excitons, local fields, phonons or spin–orbit coupling", "program": "dft", "known_error": "In our tests on 54 crystals with direct gaps over 1.2 eV, it missed the refractive index measured below the gap by 3% on average, while Abbe numbers were about a quarter too high, and absorption near the edge was often only half the measured."}, "notes": ["The onsets share the error of HSE06's gap. In our tests on 13 compounds of Ru, Rh or Os without moments, to which it gave under 2.3 eV, HSE06's gap was always wider than the measured one, by 0.35 eV on average.", "The remaining notes are on the crystal's structure and ground state.", "In an intermetallic compound, boride, carbide or silicide of a transition metal, the gap in r²SCAN can be too wide as well as too narrow."], "caution": "Some of these results are doubtful; see the notes after them.", "structure": {"cell": {"a": 6.984}, "sites": [["Hf", "4a", 0, 0, 0], ["Ru", "4c", 0.25, 0.25, 0.25], ["Zn", "16e", 0.6244, 0.6244, 0.6244]], "relaxed_in": "r²SCAN", "starting_structure": "a calculated one from the Open Quantum Materials Database"}, "values": {"refractive_index_at_long_wavelengths": 5.11, "electronic_permittivity": 26.1, "refractive_index_at_589_nm": 6.39, "abbe_number": null, "onset_of_direct_absorption_at_1_per_μm_eV": 0.65, "onset_above_band_gap_eV": 0.02, "onset_of_direct_absorption_at_10_per_μm_eV": 1.19, "direct_absorption_at_589_nm_per_μm": 37, "efficiency_of_an_ideal_solar_cell_0.5_μm_thick_by_direct_absorption_percent": 20.1}, "ground_state": {"method": "r²SCAN", "program": "dft", "energy_above_hull_meV_per_atom": 0, "magnetic_order": "none"}, "notes_on_the_results": {"notes": ["Every transition is moved up by 0.18 eV, which makes the least direct gap 0.63 eV, as in HSE06. That is also its band gap.", "The transition across r²SCAN's least direct gap, at W, is weak: its Kane energy 2|p|²/m is 0.58 eV, as a mean over polarisations. The first transition at that point whose mean Kane energy is 1 eV or more lies 0.46 eV higher.", "Up to 8 eV, the mean ε₂, smoothed, has peaks of 42 at 2.5 eV and 7.5 at 6.8 eV.", "Light of 589 nm lies above the direct gap, so the index there is the real part of a complex one, which we haven't tested and which can change fast with the wavelength. The index doesn't rise from 656 nm to 486, where it is 5.74 and 5.24, so it has no Abbe number.", "Sunlight (AM1.5G) offers 61.2 mA/cm² above the band gap of 0.63 eV, of which a film 500 nm thick on a mirror, with no reflection at its front, absorbs 60.3. With only the radiative loss of a perfect absorber with that gap, a film's efficiency would be 20.1%.", "Spin–orbit coupling, which is left out, narrows the least direct gap by 0.08 eV, and may move the onsets by as much."]}, "run_times": {"this_property": ["HSE06 single point with band energies (6 atoms, 6×6×6 k-mesh, bands at 2 k-points): 27 s on 16 vCPUs (AMD EPYC).", "r²SCAN single point with independent-particle optics, 2 runs (6 atoms, 7×7×7 k-mesh): 8 s (1 k-point for the optics, 18 empty bands) and 65 s (29 empty bands) on 4 vCPUs (AMD EPYC).", "Together these used 12 vCPU-minutes."]}}